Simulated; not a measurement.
{"formula": "KSr2USe5", "space_group": "Immm", "property": "effective masses", "method": {"name": "r²SCAN+rVV10 without spin–orbit coupling or phonons, as the bare bands' conductivity masses, averaged over each edge's carriers at 300 K", "program": "The DFT code and BoltzTraP2 26.3.1"}, "notes": ["A carrier's mass is the harmonic mean over directions.", "The distance to the next band is the least at one k-point, among the states within 0.1 eV of the edge.", "The moments are held in their order, which a real crystal may have lost at 300 K. Another order, even of nearly the same energy, can halve or double a heavy mass.", "In reality an actinide's 5f bands are much changed by spin–orbit coupling and by correlation, which are left out, so the figures for any edge that is made of them are only a rough guide.", "The remaining notes are on the crystal's structure and ground state.", "A partly filled 5f shell has several states in r²SCAN, and a calculation can end in one that is up to 0.1 eV per atom above the lowest, with another gap and another ranking of the magnetic orders.", "The ground state's moments on uranium are the spins alone, without the orbital moments that spin–orbit coupling brings. The real moments on uranium, and their order, may be quite different, or they may vanish.", "r²SCAN puts the filled 5f levels of uranium too high and the empty ones too low, so the real gap may be much wider than r²SCAN's.", "With spin–orbit coupling a gap in r²SCAN+rVV10 is usually too narrow, so it needn't be nearer the real one than the gap without.", "r²SCAN+rVV10 can choose the wrong magnetic order, or give one to a crystal that really has none."], "caution": "Some of these results are doubtful; see the notes after them.", "values": {"electron_mass_mₑ": 5.4, "electron_masses_by_direction_mₑ": {"along a": 3.5, "along c": 5.7, "along b": 11}, "electron_density_of_states_mass_mₑ": 8.1, "effective_density_of_conduction_states_at_300_K_per_cm3": 5.8e+20, "distance_to_the_next_conduction_band_of_its_spin_eV": 0.0, "hole_mass_mₑ": 0.95, "hole_masses_by_direction_mₑ": {"along b": 0.37, "along c": 2.8, "along a": 11}, "hole_density_of_states_mass_mₑ": 2.5, "effective_density_of_valence_states_at_300_K_per_cm3": 9.8e+19, "distance_to_the_next_valence_band_of_its_spin_eV": 0.37}, "structure": {"cell": {"a": 5.288, "b": 7.61, "c": 14.804}, "sites": [["K", "2a", 0, 0, 0], ["Sr", "4j", 0.5, 0, 0.2917], ["U", "2c", 0.5, 0.5, 0], ["Se", "2d", 0.5, 0, 0.5], ["Se", "8l", 0, 0.2414, 0.3638]], "relaxed_in": "r²SCAN+rVV10", "starting_structure": "a calculated one from the Alexandria database"}, "ground_state": {"method": "r²SCAN+rVV10", "program": "dft", "energy_above_hull_meV_per_atom": 115, "magnetic_order": "antiferromagnetic", "kind_of_order_is_decided_in_this_method": false}, "notes_on_the_results": {"notes": ["The gap of these bands, 0.82 eV, is well under HSE06's, 1.45, so their edges may be other states than the real ones, or have other shapes.", "The magnetic cell is twice as large as the crystal's primitive cell. That folds the bands, so the next band can be the same one, brought from another wavevector.", "The remaining notes are on the crystal's structure and ground state.", "The magnetic order is undecided, since the states that were compared may fill their orbitals differently."], "on_the_method": {"known_error": "We have no test on magnets or on bands as narrow as its electrons', whose masses depend strongly on the functional, and whose real carriers often hop as small polarons."}}, "run_times": {"this_property": ["r²SCAN+rVV10 single point with band energies, 7 runs (18 atoms, 64 k-points, spin-polarised): from 14 s (bands at 1 k-point) to 81 s (bands at 320 k-points) on 16 vCPUs (AMD EPYC), summing to 5.5 min.", "BoltzTraP2, band interpolation and Boltzmann transport (18 atoms, 12 bands, 540 irreducible k-points): 15 s on 4 vCPUs (Intel Xeon).", "Together these used 89 vCPU-minutes."]}}